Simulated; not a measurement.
{"formula": "La8CoRh2", "space_group": "C2/m", "property": "electric field gradients and quadrupole couplings", "method": {"name": "r²SCAN", "program": "dft", "known_error": "These runs use the DFT code's usual PAW data, as the ground state did."}, "notes": ["The gradients are for atoms at rest. Vzz is the tensor's principal value of largest size. A coupling is the size of eQVzz/h, for the isotope's tabulated quadrupole moment Q (Stone, IAEA, INDC(NDS)-0833, 2021). A site's number counts its element's sites in the structure's order.", "The gradients are those of the magnetic state, whose order, uneven filling of the orbitals or slight distortion can give a site a gradient or an asymmetry that the structure's symmetry forbids. Where it makes a site's atoms differ, the largest is given. An NQR line leaves out the hyperfine field of that order, which would split it.", "The remaining notes are on the crystal's structure and ground state.", "r²SCAN puts the magnetic metals Cr, Fe and Co too low in energy beside many of their compounds, so one that has been made can seem unstable, most of all where that element is among its competing phases."], "caution": "Some of these results are doubtful; see the notes after them.", "structure": {"cell": {"a": 19.444, "b": 3.927, "c": 9.099, "beta": 93.54}, "sites": [["La", "4i", 0.0987, 0, 0.5453], ["La", "4i", 0.154, 0, 0.969], ["La", "4i", 0.2763, 0, 0.6644], ["La", "4i", 0.4901, 0, 0.8068], ["Co", "2a", 0, 0, 0], ["Rh", "4i", 0.3327, 0, 0.2675]], "relaxed_in": "r²SCAN", "starting_structure": "a calculated one from the Alexandria database"}, "values": {"sites": {"La1": {"Vzz_1e21_V_per_m2": 6.53, "asymmetry": 0.02, "isotope": "139La", "quadrupole_coupling_size_MHz": 32.5, "highest_NQR_line_MHz": 6.96}, "La2": {"Vzz_1e21_V_per_m2": -3.98, "asymmetry": 0.69, "isotope": "139La", "quadrupole_coupling_size_MHz": 19.8, "highest_NQR_line_MHz": 4.04}, "La3": {"Vzz_1e21_V_per_m2": 4.36, "asymmetry": 0.48, "isotope": "139La", "quadrupole_coupling_size_MHz": 21.7, "highest_NQR_line_MHz": 4.54}, "La4": {"Vzz_1e21_V_per_m2": -10.7, "asymmetry": 0.54, "isotope": "139La", "quadrupole_coupling_size_MHz": 53.4, "highest_NQR_line_MHz": 11.1}, "Co": {"Vzz_1e21_V_per_m2": -9.1, "asymmetry": 0.48, "Vzz_axis": "along a", "isotope": "59Co", "quadrupole_coupling_size_MHz": 92.4, "highest_NQR_line_MHz": 19.3}, "Rh": {"Vzz_1e21_V_per_m2": 8.39, "asymmetry": 0.89}}}, "ground_state": {"method": "r²SCAN", "program": "dft", "energy_above_hull_meV_per_atom": 50, "magnetic_order": "ferromagnetic", "kind_of_order_is_decided_in_this_method": false}, "notes_on_the_results": {"notes": ["At La1, La2, La3, La4 and Rh, a coarser mesh of k-points may change the gradient by up to a quarter, or by 0.04 × 10²¹ V/m² where it is small.", "Where the asymmetry is near 1, Vzz's sign and axis say little.", "The remaining notes are on the crystal's structure and ground state.", "The magnetic order is undecided, since the lowest states are too close to rank with confidence. DFT often gives a metal weak moments that the real one lacks, so this one's may not be real."]}, "run_times": {"this_property": ["r²SCAN single point with electric field gradients (11 atoms, 576 k-points, spin-polarised): 16 min on 16 vCPUs (Intel Xeon).", "r²SCAN single point with electric field gradients on a coarser k-mesh as a check (11 atoms, 270 k-points, spin-polarised): 3.4 min on 16 vCPUs (Intel Xeon).", "Together these used 5.2 vCPU-hours."]}}